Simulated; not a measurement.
{"formula": "CeFe2Al8", "space_group": "Pbam", "property": "Bader charges", "method": {"name": "r²SCAN, with Bader's analysis of the density", "program": "our DFT code", "known_error": "In our tests on over 100 crystals, our DFT code's and VASP's mean charges of an element differed by 0.01 e in the median, and by about 0.3 e at most, in perchlorates, where our DFT code's match a calculation with all the electrons."}, "notes": ["Sites are numbered by element in the order of the structure's list, and are given only where an element's atoms differ by 0.05 e or more.", "A Bader charge is not an oxidation state: in a salt it's usually smaller, and in an alloy it also counts how the atoms share the space.", "Our own script averages the atoms' charges, and gives any maximum of the density on a bond between two like atoms of a non-metal or metalloid to those atoms.", "Electrons between the atoms, as in an electride, count as an atom's unless the density has a maximum there.", "The remaining notes are on the crystal's structure and ground state.", "r²SCAN leaves the 4f electron of trivalent Ce at the Fermi level, which can make an insulator a metal. A partly filled 4f shell has several states in r²SCAN, and a calculation can end in one that is up to 0.1 eV per atom above the lowest.", "r²SCAN can give a metal moments that are too large, or that the real one lacks, and can choose the wrong order."], "values": {"mean_charges_e": {"Ce": 1.19, "Fe": -4.11, "Al": 0.88}, "charges_of_unlike_sites_e": {"Fe1": -3.44, "Fe2": -4.78, "Al1": 1.31, "Al2": 1.58, "Al3": 1.15, "Al4": 1.32, "Al5": 0.62, "Al6": 0.44, "Al7": 0.42, "Al8": 0.82, "Al9": 0.82}, "mean_basin_volumes_Å3": {"Ce": 21.5, "Fe": 29.8, "Al": 12.2}}, "structure": {"cell": {"a": 12.427, "b": 14.266, "c": 4.042}, "sites": [["Ce", "4g", 0.1602, 0.1805, 0], ["Fe", "4g", 0.032, 0.587, 0], ["Fe", "4g", 0.1482, 0.9012, 0], ["Al", "2a", 0, 0, 0], ["Al", "2d", 0, 0.5, 0.5], ["Al", "4g", 0.0925, 0.7453, 0], ["Al", "4g", 0.1679, 0.4532, 0], ["Al", "4h", 0.0247, 0.8677, 0.5], ["Al", "4h", 0.0488, 0.3205, 0.5], ["Al", "4h", 0.1589, 0.6211, 0.5], ["Al", "4h", 0.1668, 0.0065, 0.5], ["Al", "4h", 0.2324, 0.8265, 0.5]], "relaxed_in": "r²SCAN", "starting_structure": "a calculated one from the Materials Project"}, "ground_state": {"method": "r²SCAN", "program": "our DFT code", "energy_above_hull_meV_per_atom": 0, "magnetic_order": "antiferromagnetic"}, "run_times": {"this_property": ["Our DFT code, r²SCAN single point with Bader charges (88 atoms, 72 k-points, spin-polarised): 33 min on 32 vCPUs (Intel Xeon)."]}}